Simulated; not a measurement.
{"formula": "Mo2RhB2", "space_group": "Immm", "property": "orbital make-up of the electronic states", "method": {"name": "r²SCAN, with Löwdin's projections of the states", "program": "our DFT code", "known_error": "In our tests on 61 crystals, our DFT code and VASP agreed within 0.05 eV on a centre and 1 point on a share nine times in ten, but another choice of orbitals often changes a share by 10 to 60% of itself, and typically moves a centre by 0.1 eV, or by 0.3 for an early metal's d and 0.7 for a metal's p."}, "notes": ["Our DFT code projects the states on free atoms' orbitals, made orthogonal by Löwdin's method, and our own script averages over energy, so counts and shares are approximate.", "A shell's centre is the mean energy of the middle 80% of its filled states, over all its element's atoms, and its marks are the means around their 10% and 90% points. Its count includes its share of the bonds, so a formally empty shell has one too.", "Energies are from the Fermi level, and states are counted down to −12 eV, or −17 for Mo 4d and B 2p. A shell may have gaps between its marks, so its centre is a mean and needn't be a level. Weight in a distant band can pull a mark far out, and the centre too.", "Densities of states are of both spins, and are converged to about 5%, except beside narrow peaks and in dips. Those at the Fermi level are averaged over about 0.1 eV, so beside a steep edge they take in its tail.", "The rest of the states lies in shells that aren't named, such as most elements' outer s, or in no orbital, as between the atoms. Most metals' empty p shells aren't projected on, so their neighbours' counts and shares take in part of that weight."], "structure": {"cell": {"a": 3.207, "b": 4.738, "c": 7.311}, "sites": [["Mo", "4i", 0, 0, 0.3054], ["Rh", "2b", 0, 0.5, 0.5], ["B", "4g", 0, 0.3115, 0]], "relaxed_in": "r²SCAN", "starting_structure": "a calculated one from the Alexandria database"}, "values": {"filled_shells": {"Mo 4d": {"electrons_per_atom": 5.1, "centre_eV": -3.28, "lower_mark_eV": -7.0, "upper_mark_eV": -0.8}, "Rh 4d": {"electrons_per_atom": 8.1, "centre_eV": -3.87, "lower_mark_eV": -6.5, "upper_mark_eV": -1.0}, "B 2p": {"electrons_per_atom": 2.5, "centre_eV": -4.83, "lower_mark_eV": -8.1, "upper_mark_eV": -1.8}}, "states_at_the_fermi_level_per_eV_per_atom": 0.4, "mean_states_per_eV_per_atom_in_ranges_from_the_fermi_level": {"−1.5 to 0 eV": 0.54, "−0.3 to 0 eV": 0.38, "0 to 0.3 eV": 0.42, "0 to 1.5 eV": 0.52}, "shares_at_the_fermi_level_percent": {"Mo 4d": 62, "Rh 4d": 26, "B 2p": 8, "the rest": 4}, "states_at_the_fermi_level_per_eV_per_atom_of_its_element": {"Mo 4d": 0.61, "Rh 4d": 0.52, "B 2p": 0.077}}, "ground_state": {"method": "r²SCAN", "program": "our DFT code", "energy_above_hull_meV_per_atom": 32, "magnetic_order": "none"}, "notes_on_the_results": {"notes": ["Within 1.5 eV of the Fermi level the density of states, per eV and atom and averaged over about 0.1 eV, is highest (0.90) at the upper end of that range. Within 1.5 eV of the Fermi level it is lowest (0.38) at −0.10 eV."]}, "run_times": {"this_property": ["Our DFT code, r²SCAN single point with density of states (5 atoms, 13×13×13 k-mesh, 25×25×25 k-mesh for the density of states): 26 s on 16 vCPUs (AMD EPYC)."]}}